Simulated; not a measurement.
{"formula": "Ce2Np2S7", "space_group": "Imm2", "property": "electric field gradients and quadrupole couplings", "method": {"name": "r²SCAN", "program": "dft", "known_error": "In our tests on 74 crystals, none a known magnet or with a U, 83 quadrupole couplings lay typically 10% from the measured ones, but small ones can be far off, and in four salts with nearly degenerate d orbitals Fe's Mössbauer splittings were mostly 1.6 to 3 times too large."}, "notes": ["Spin–orbit coupling is left out, which can move the gradients at and beside Ce and Np. In our tests it moved some heavy elements' by next to nothing, and Bi's in Bi₂Se₃ by over half.", "The gradients are those of the magnetic state, whose order, uneven filling of the orbitals or slight distortion can give a site a gradient or an asymmetry that the structure's symmetry forbids. An NQR line leaves out the hyperfine field of that order, which would split it.", "The remaining notes are on the crystal's structure and ground state.", "r²SCAN leaves the 4f electron of trivalent Ce at the Fermi level, which can make an insulator a metal. A partly filled 4f shell has several states in r²SCAN, and a calculation can end in one that is up to 0.1 eV per atom above the lowest.", "A partly filled 5f shell has several states in r²SCAN, and a calculation can end in one that is up to 0.1 eV per atom above the lowest, with another gap and another ranking of the magnetic orders.", "The ground state's moments on neptunium are the spins alone, without the orbital moments that spin–orbit coupling brings. The real moments on neptunium, and their order, may be quite different, or they may vanish.", "r²SCAN puts the filled 5f levels of neptunium too high and the empty ones too low, which can close a gap, and then makes its magnetic order unreliable.", "r²SCAN can give a metal moments that are too large, or that the real one lacks, and can choose the wrong order."], "caution": "Some of these results are doubtful; see the notes after them.", "structure": {"cell": {"a": 4.063, "b": 14.102, "c": 8.636}, "sites": [["Ce", "4d", 0, 0.2428, 0], ["Np", "2a", 0, 0, 0.2518], ["Np", "2b", 0, 0.5, 0.2114], ["S", "2a", 0, 0, 0.9339], ["S", "4d", 0, 0.1075, 0.5302], ["S", "4d", 0, 0.316, 0.3068], ["S", "4d", 0, 0.369, 0.7047]], "relaxed_in": "r²SCAN", "starting_structure": "a calculated one from the Alexandria database"}, "values": {"sites": null}, "ground_state": {"method": "r²SCAN", "program": "dft", "energy_above_hull_meV_per_atom": 42, "magnetic_order": "ferromagnetic", "kind_of_order_is_decided_in_this_method": false}, "notes_on_the_results": {"notes": ["The gradients are for atoms at rest. Vzz is the tensor's principal value of largest size, in 10²¹ V/m², and η its asymmetry. C_Q is the size of eQVzz/h, for ³³S, which has spin 3/2 and Q = −69.4 mb (Stone, IAEA, INDC(NDS)-0833, 2021). A site's number counts its element's sites in the structure's order. None is given as a value, since a gradient at S didn't settle.", "At S1, Vzz = +3.55 along b and η = 0.89, so ³³S has C_Q = 5.95 MHz and its NQR line at 3.34 MHz. A coarser mesh of k-points changes it by 15%.", "At S2, Vzz = −2.37 to +1.86 and η = 0.63 to 0.81, so ³³S has C_Q = 3.12 to 3.98 MHz and its NQR line at 1.66 to 2.19 MHz. A coarser mesh of k-points changes it by 16%.", "The gradient at S3 didn't settle, since its Vzz of about +1.99 changes by 0.68 on a coarser mesh of k-points.", "At S4, Vzz = −2.09 to −1.99 and η = 0.34 to 0.84, so ³³S has C_Q = 3.34 to 3.51 MHz and its NQR line at 1.70 to 1.95 MHz. A coarser mesh of k-points changes it by 5%.", "By Löwdin's projections, S1's p orbital along the axis of Vzz holds 1.51 electrons, and the two across it 1.53 each on average; S2's p orbital along the axis of Vzz holds 1.56 electrons, and the two across it 1.52 each on average; S4's p orbital along the axis of Vzz holds 1.57 electrons, and the two across it 1.52 each on average. These counts move charge from anions to cations, so they compare only between sites with like neighbours, and to about 0.03 electron. In our tests an imbalance of under 0.2 electron followed the gradient poorly.", "Vzz at other sites: Ce +9.7 to +11.1, Np1 −6.97, Np2 +19.5 (with η = 0.98, so of unsure sign). Vzz at Ce and Np is unsure, since the f shell may be partly filled, and this calculation can't be relied on for which of its orbitals are filled.", "At another element's site that isn't called unsure, a coarser mesh of k-points may change the gradient by up to a quarter, or by 0.04 × 10²¹ V/m² where it is small.", "The remaining notes are on the crystal's structure and ground state.", "The magnetic order is undecided, since the lowest states are too close to rank with confidence.", "Relaxing the crystal in its magnetic order failed or led to another order, so its structure is not its own minimum.", "A distortion to a lower symmetry strains the crystal by up to 0.3% and shifts atoms by up to 0.03 Å, which is averaged out in the structure that is given."]}, "run_times": {"this_property": ["r²SCAN single point with electric field gradients, 2 runs (22 atoms, spin-polarised): 11 min (225 k-points) and 28 min (432 k-points) on 32 vCPUs.", "r²SCAN single point with electric field gradients, with its SCF unconverged (22 atoms, 225 k-points, spin-polarised): 8.5 min on 16 vCPUs (AMD EPYC).", "r²SCAN single point (22 atoms, 288 k-points, spin-polarised): 34 min on 16 vCPUs (Intel Xeon).", "Together these used 32 vCPU-hours."]}}